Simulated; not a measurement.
{"material": "amorphous SiO₂/largely crystalline HfO₂ with an oxide layer of 75% Sr and 25% Eu", "family": "dipole layers between amorphous silica and largely crystalline hafnia", "design": {"dopant": "Eu", "codopant": "Sr", "share": 75}, "added_cations_1e14_per_cm2": {"Eu": 1.81, "Sr": 5.44}, "method": "Learned potentials made this structure. NEP89 quenched the two films, and PET-MAD relaxed them, and then, with every mass set to 25 u, melted the middle of the stack at 5000 K, held it at 3200 K for 4.5 ps, cooled it to 1400 K in 9 ps and then to 100 K, and relaxed it. r²SCAN in VASP at 420 eV (PAW, Γ point, dipole correction) then relaxed it for up to 12 steps, towards 0.12 eV/Å. Atoms tagged 0 stayed where the potentials put them, and those tagged 2 moved as one body. A threshold shift is the vacuum step of a blank, which is the same stack with a layer of HfO₂, less this stack's. The learned potential is poor for open 4f shells, so it melted Y in place of Eu, and only the DFT relaxation tells the two apart. There Eu is trivalent, with its 4f electrons held in the core, so their levels are left out of the gap. Our DFT code has no PAW file of Eu, Gd or Yb with 4f in the core, so VASP calculated these cells. The undoped ones are our DFT code's.", "check_against_measurements": "This method missed its check: for six elements, differences between mean shifts were 0.32 V off, where 0.25 was allowed and predicting no change gives 0.44. That supports a large change's direction, and not its size. The other quantities are unchecked. No measured shift was compared for Eu. Measured with Sr alone, in other stacks: the most negative of five caps of unknown dose (Kirsch et al., Applied Physics Letters, 2008), whose shifts were 0.25 to 0.6 V in size (Sivasubramani et al., VLSI Symposium 2007).", "limits": "There is no silicon channel, gate metal or fixed charge, and the layer was put at the interface by hand. The potentials have no explicit long-range electrostatics. PET-MAD's energies favour large dipoles more than r²SCAN's do, so it probably exaggerates differences between layers. The slab's free faces can set its gap. The melt's height is fixed by an assumed volume for each oxide, which the added thickness mostly repeats.", "note": "This is one small glass. Its step scatters from glass to glass by 0.6 to 1.2 V, depending on the layer, so only the mean of many is a prediction. A state's shares are of its weight inside VASP's PAW spheres, and another division would give other shares.", "zero_of_the_shifts": "The blank only adds HfO₂ to HfO₂, which should shift nothing, yet its vacuum step lies 0.26 ± 0.05 V from that of the stack with no layer, for an unknown cause. So the zero of these shifts is unsure by about that much, and those from the blank were mostly more negative than the measured ones.", "threshold_shift_of_all_cells_V": {"mean": -1.008, "standard_error": 0.083, "cells": 128, "mean_from_the_stack_with_no_layer": -0.743}, "r2SCAN": {"vacuum_step_hafnia_less_silica_eV": -1.224, "slab_gap_eV": 3.81, "highest_filled_state_shares": {"Si": 0.0, "O": 0.99, "Hf": 0.0, "Eu": 0.0, "Sr": 0.0}, "lowest_empty_state_shares": {"Si": 0.0, "O": 0.14, "Hf": 0.86, "Eu": 0.0, "Sr": 0.0}, "threshold_shift_V": -0.017, "largest_force_left_eV_per_angstrom": 0.062, "dopants": {"Eu": {"effective_coordination_number": 6.02, "oxygen_bond_angstrom": 2.348, "share_of_its_oxygens_on_Si": 0.55, "share_of_its_oxygens_on_Hf": 0.55}, "Sr": {"effective_coordination_number": 5.81, "oxygen_bond_angstrom": 2.574, "share_of_its_oxygens_on_Si": 0.7, "share_of_its_oxygens_on_Hf": 0.3}}, "Si_O_Si_bridges": 41, "oxygens_on_one_Si": 15, "O_O_bonds": 0}, "structure_from_the_learned_potentials": {"cell_angstrom": [10.5, 10.5, 28.0], "elements": "Si Si O O O O Si Si O Si Si Si O O Si O O O O O Si Si Si O Si Si O O Si Si O Si O O O O O Si Si O O O O O O O O O O O Si O Si O O O Si O O O Si O O O O O O O O Si Si O O O O O Hf Hf Hf O O O Hf O O O O O Hf O Hf O Hf O O O O Hf O O Hf O Hf Hf Hf O O Hf Hf O Hf O O O O O Hf O O O O O Hf Hf Hf O Hf O Hf O O O O O O Hf O O O O O Hf O Hf O O Eu Eu O Sr Sr O Sr Sr Sr O O O O O Sr", "tags": "11101110100010000010101010011111000100001110011001001010010111100110010111211111121212222121212112221222111211222212111221212112221111222222112111111111111111111", "positions_angstrom": [[10.344, 9.394, 13.464], [7.806, 0.916, 9.785], [2.063, 5.771, 9.482], [2.651, 1.291, 7.041], [9.069, 10.389, 10.314], [3.814, 8.504, 13.488], [2.867, 9.485, 12.61], [8.625, 1.405, 5.932], [10.072, 8.446, 14.764], [2.862, 2.906, 6.972], [1.826, 6.92, 8.325], [10.411, 3.842, 5.882], [6.657, 4.235, 10.909], [6.499, 3.457, 7.205], [7.624, 4.631, 7.249], [4.256, 3.054, 6.05], [7.015, 5.874, 6.426], [8.949, 10.359, 5.509], [2.981, 0.502, 13.025], [7.37, 8.236, 5.384], [6.518, 1.809, 12.396], [3.783, 0.12, 7.079], [2.614, 4.227, 9.816], [3.461, 9.398, 6.048], [8.902, 8.828, 10.918], [7.291, 8.768, 8.59], [8.755, 1.414, 7.575], [9.807, 7.451, 10.876], [9.55, 6.111, 11.837], [8.071, 4.069, 10.154], [9.332, 4.763, 10.912], [5.263, 4.35, 11.715], [2.096, 7.242, 5.179], [6.136, 8.044, 7.7], [7.091, 1.838, 5.446], [10.422, 3.906, 14.166], [9.135, 4.276, 6.795], [0.604, 6.722, 5.666], [6.324, 7.329, 6.236], [3.176, 3.6, 8.43], [0.467, 6.017, 12.693], [3.019, 7.469, 17.584], [6.633, 1.207, 10.886], [7.843, 4.937, 8.813], [9.776, 2.42, 5.3], [7.565, 8.248, 10.126], [1.641, 8.344, 9.063], [1.421, 3.504, 6.465], [3.222, 7.095, 7.502], [2.442, 4.755, 13.748], [3.409, 7.758, 6.023], [8.639, 8.682, 7.631], [9.921, 7.299, 15.879], [4.869, 7.239, 5.515], [1.64, 0.332, 9.987], [10.0, 7.893, 5.401], [8.78, 8.806, 5.982], [1.25, 8.98, 12.76], [7.026, 10.352, 8.838], [5.26, 2.92, 12.55], [0.924, 5.155, 14.063], [5.134, 5.587, 12.71], [1.524, 3.343, 10.53], [5.224, 0.85, 6.854], [3.758, 9.966, 8.54], [8.947, 9.106, 12.543], [3.946, 4.494, 10.74], [0.204, 5.249, 5.045], [0.657, 6.54, 7.283], [2.555, 9.61, 9.644], [5.748, 2.313, 6.333], [8.478, 2.486, 9.857], [8.611, 7.845, 16.943], [5.836, 2.311, 19.269], [7.524, 2.343, 22.949], [5.854, 0.629, 17.291], [7.374, 5.842, 16.993], [4.637, 4.015, 18.823], [4.667, 7.685, 18.82], [9.05, 5.96, 15.657], [8.492, 3.984, 17.122], [2.274, 5.847, 22.943], [9.612, 7.655, 18.866], [9.966, 2.346, 22.892], [0.464, 7.688, 17.197], [7.526, 5.841, 22.944], [2.267, 9.346, 22.947], [9.92, 7.598, 20.935], [8.67, 7.595, 22.522], [0.578, 9.291, 19.311], [6.084, 9.342, 21.422], [0.566, 2.31, 19.265], [8.671, 0.592, 22.524], [8.619, 5.898, 18.818], [7.197, 4.089, 21.132], [6.078, 7.538, 17.378], [3.218, 0.174, 17.151], [3.418, 0.594, 22.522], [4.67, 0.593, 20.937], [7.199, 0.59, 21.136], [1.945, 2.166, 17.233], [4.67, 7.592, 20.935], [3.418, 7.596, 22.519], [3.42, 4.095, 22.524], [9.737, 0.636, 18.764], [5.853, 9.366, 19.203], [8.32, 6.114, 12.862], [0.834, 5.848, 21.416], [7.146, 9.407, 17.344], [5.986, 4.126, 17.388], [6.084, 5.842, 21.421], [7.198, 7.594, 21.134], [4.67, 4.093, 20.939], [9.921, 0.594, 20.936], [8.558, 9.378, 18.97], [9.967, 5.847, 22.889], [1.694, 5.808, 17.35], [0.714, 0.486, 17.329], [3.355, 2.329, 18.673], [1.948, 7.598, 21.128], [1.949, 0.597, 21.13], [3.334, 9.358, 19.269], [6.083, 2.34, 21.422], [7.172, 2.376, 17.456], [0.831, 9.347, 21.417], [8.577, 2.32, 18.996], [4.501, 0.575, 18.795], [9.962, 9.347, 22.891], [0.835, 2.346, 21.419], [2.273, 2.346, 22.948], [0.777, 3.949, 17.274], [6.935, 9.429, 15.37], [5.429, 5.861, 19.344], [3.362, 4.798, 17.461], [4.709, 9.342, 22.89], [8.671, 4.091, 22.519], [4.715, 2.342, 22.896], [4.716, 5.846, 22.895], [7.519, 9.343, 22.955], [1.949, 4.096, 21.132], [0.717, 5.876, 19.158], [9.774, 4.008, 18.733], [9.921, 4.092, 20.934], [1.96, 9.276, 17.837], [10.222, 0.437, 13.862], [2.894, 2.374, 15.583], [8.071, 0.697, 14.633], [8.226, 4.243, 14.321], [6.569, 5.566, 15.205], [0.276, 1.782, 8.906], [1.391, 2.236, 12.857], [6.235, 0.57, 13.37], [4.498, 4.193, 15.023], [2.919, 6.564, 12.067], [6.414, 7.549, 13.692], [0.959, 6.212, 15.374], [8.444, 0.627, 17.036], [7.912, 2.481, 12.905], [7.086, 2.493, 15.437], [3.224, 9.017, 11.041], [4.455, 0.305, 14.977]]}, "structure_after_r2SCAN": {"cell_angstrom": [10.5, 10.5, 28.0], "elements": "Si Si O O O O Si Si O Si Si Si O O Si O O O O O Si Si Si O Si Si O O Si Si O Si O O O O O Si Si O O O O O O O O O O O Si O Si O O O Si O O O Si O O O O O O O O Si Si O O O O O Hf Hf Hf O O O Hf O O O O O Hf O Hf O Hf O O O O Hf O O Hf O Hf Hf Hf O O Hf Hf O Hf O O O O O Hf O O O O O Hf Hf Hf O Hf O Hf O O O O O O Hf O O O O O Hf O Hf O O Eu Eu O Sr Sr O Sr Sr Sr O O O O O Sr", "tags": "11101110100010000010101010011111000100001110011001001010010111100110010111211111121212222121212112221222111211222212111221212112221111222222112111111111111111111", "positions_angstrom": [[10.366, 9.447, 13.442], [7.821, 0.964, 9.71], [2.061, 5.77, 9.474], [2.651, 1.291, 7.041], [9.08, 10.44, 10.265], [3.809, 8.493, 13.481], [2.879, 9.487, 12.597], [8.625, 1.405, 5.932], [10.004, 8.513, 14.736], [2.862, 2.906, 6.972], [1.826, 6.92, 8.325], [10.411, 3.842, 5.882], [6.67, 4.271, 10.926], [6.499, 3.457, 7.205], [7.624, 4.631, 7.249], [4.256, 3.054, 6.05], [7.015, 5.874, 6.426], [8.949, 10.359, 5.509], [3.01, 0.507, 12.997], [7.37, 8.236, 5.384], [6.487, 1.78, 12.321], [3.783, 0.12, 7.079], [2.621, 4.233, 9.817], [3.461, 9.398, 6.048], [8.912, 8.893, 10.891], [7.291, 8.768, 8.59], [8.755, 1.414, 7.575], [9.823, 7.52, 10.85], [9.524, 6.193, 11.813], [8.081, 4.099, 10.164], [9.324, 4.824, 10.918], [5.257, 4.347, 11.702], [2.096, 7.242, 5.179], [6.136, 8.044, 7.7], [7.091, 1.838, 5.446], [10.365, 3.969, 14.143], [9.135, 4.276, 6.795], [0.604, 6.722, 5.666], [6.324, 7.329, 6.236], [3.176, 3.6, 8.43], [0.428, 6.091, 12.68], [2.9, 7.496, 17.586], [6.617, 1.278, 10.784], [7.843, 4.937, 8.813], [9.776, 2.42, 5.3], [7.568, 8.276, 10.134], [1.64, 8.347, 9.052], [1.421, 3.504, 6.465], [3.222, 7.095, 7.502], [2.389, 4.802, 13.72], [3.409, 7.758, 6.023], [8.639, 8.682, 7.631], [9.832, 7.363, 15.848], [4.869, 7.239, 5.515], [1.641, 0.326, 9.99], [10.0, 7.893, 5.401], [8.78, 8.806, 5.982], [1.266, 8.985, 12.764], [7.026, 10.352, 8.838], [5.235, 2.897, 12.498], [0.871, 5.214, 14.033], [5.11, 5.567, 12.717], [1.539, 3.361, 10.557], [5.224, 0.85, 6.854], [3.758, 9.966, 8.54], [8.976, 9.204, 12.508], [3.968, 4.516, 10.704], [0.204, 5.249, 5.045], [0.657, 6.54, 7.283], [2.558, 9.607, 9.638], [5.748, 2.313, 6.333], [8.5, 2.531, 9.838], [8.52, 7.92, 16.9], [5.723, 2.356, 19.209], [7.398, 2.378, 22.874], [5.753, 0.667, 17.266], [7.284, 5.891, 16.956], [4.533, 4.055, 18.76], [4.562, 7.719, 18.768], [8.981, 6.006, 15.658], [8.382, 4.007, 17.054], [2.149, 5.883, 22.867], [9.511, 7.704, 18.813], [9.84, 2.381, 22.816], [0.368, 7.717, 17.165], [7.4, 5.877, 22.869], [2.142, 9.382, 22.871], [9.794, 7.634, 20.86], [8.545, 7.63, 22.446], [0.474, 9.321, 19.248], [5.958, 9.378, 21.346], [0.456, 2.339, 19.202], [8.546, 0.627, 22.448], [8.532, 5.938, 18.743], [7.071, 4.125, 21.057], [5.994, 7.573, 17.367], [3.104, 0.227, 17.098], [3.292, 0.63, 22.446], [4.544, 0.628, 20.862], [7.073, 0.626, 21.06], [1.833, 2.186, 17.179], [4.545, 7.628, 20.86], [3.292, 7.631, 22.443], [3.295, 4.13, 22.448], [9.624, 0.672, 18.708], [5.733, 9.406, 19.148], [8.279, 6.229, 12.819], [0.709, 5.883, 21.34], [7.037, 9.447, 17.328], [5.89, 4.167, 17.34], [5.958, 5.877, 21.345], [7.072, 7.63, 21.058], [4.544, 4.129, 20.863], [9.796, 0.63, 20.861], [8.448, 9.415, 18.939], [9.841, 5.882, 22.814], [1.587, 5.836, 17.311], [0.602, 0.52, 17.286], [3.263, 2.374, 18.582], [1.822, 7.634, 21.052], [1.824, 0.633, 21.055], [3.228, 9.412, 19.207], [5.958, 2.376, 21.346], [7.061, 2.413, 17.408], [0.706, 9.383, 21.341], [8.474, 2.36, 18.935], [4.383, 0.619, 18.735], [9.836, 9.383, 22.816], [0.709, 2.382, 21.343], [2.147, 2.382, 22.872], [0.68, 3.985, 17.241], [6.807, 9.456, 15.364], [5.319, 5.896, 19.287], [3.259, 4.846, 17.422], [4.583, 9.378, 22.814], [8.546, 4.127, 22.444], [4.589, 2.378, 22.82], [4.591, 5.882, 22.82], [7.394, 9.379, 22.879], [1.823, 4.132, 21.057], [0.608, 5.914, 19.111], [9.665, 4.04, 18.663], [9.795, 4.128, 20.858], [1.865, 9.313, 17.789], [10.289, 0.488, 13.856], [2.733, 2.423, 15.506], [8.062, 0.685, 14.589], [8.135, 4.28, 14.264], [6.486, 5.647, 15.187], [0.298, 1.825, 8.958], [1.451, 2.293, 12.971], [6.216, 0.501, 13.25], [4.427, 4.249, 15.02], [2.897, 6.571, 12.023], [6.317, 7.625, 13.638], [0.895, 6.26, 15.344], [8.337, 0.655, 17.012], [7.875, 2.444, 12.866], [6.927, 2.482, 15.395], [3.234, 9.007, 11.029], [4.465, 0.376, 14.946]]}, "run_times": ["melt and quench of 2 cells with the learned potential PET-MAD, 64 runs (161 atoms): 1,931 to 5,747 s each on 4 vCPUs (AMD EPYC, Intel Xeon).", "r²SCAN relaxation in VASP, 128 runs (161 atoms): 1,063 to 5,224 s each on 16 vCPUs (AMD EPYC, Intel Xeon).", "HSE06 single point in VASP, 4 runs (161 atoms): 1,303 to 2,457 s each on 16 vCPUs (AMD EPYC, Intel Xeon)."]}